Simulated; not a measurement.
{"formula": "LiYO2", "space_group": "P2_1/c", "property": "electronic permittivity and Born charges", "method": {"name": "HSE06 perturbation theory, with the ions held, on the structure from r²SCAN", "program": "dft", "known_error": "In our tests of HSE06 on 19 crystals without moments, the electronic permittivity was typically 2% from the measured one, and at worst 35% too low."}, "notes": ["The indices and the reflectance, at normal incidence, hold well below the gap and above the vibrations, and the polarisability is by Clausius and Mossotti's relation. A single permittivity is a mean over directions, and the single index and the reflectance follow from the mean electronic permittivity. The principal indices are listed lowest first, and the birefringence is their spread.", "Tensors have x along a and y in the plane of a and b, and a Born tensor is that of the atom at its site's listed position, with a row for each direction of the field. An element's sites are numbered in the structure's order.", "The structure's stability wasn't tested in HSE06.", "The remaining notes are on the crystal's structure and ground state.", "A real form can lie above another if it is made at high pressure or temperature. DFT can also misrank two forms, as r²SCAN puts rutile above anatase, and hcp Co above bcc.", "The gap in r²SCAN is typically 20 to 30% too narrow, by our tests."], "caution": "The crystal's structure or ground state is in some doubt; see the notes after the results.", "structure": {"cell": {"a": 6.2, "b": 6.099, "c": 6.31, "beta": 119.65}, "sites": [["Li", "4e", 0.203, 0.1596, 0.4259], ["Y", "4e", 0.2693, 0.6321, 0.5254], ["O", "4e", 0.0487, 0.6063, 0.7371], ["O", "4e", 0.4839, 0.1772, 0.1458]], "relaxed_in": "r²SCAN", "starting_structure": "a calculated one from the Materials Project"}, "values": {"electronic_permittivity": 3.29, "refractive_index": 1.82, "principal_refractive_indices": [1.805, 1.811, 1.83], "birefringence": 0.025, "reflectance_below_the_gap": 0.084, "electronic_polarisability_Å3_per_formula_unit": 5.36, "electronic_permittivity_tensor": [[3.32, 0, -0.03], [0, 3.26, 0], [-0.03, 0, 3.31]], "born_charges_e": [{"site": "Li", "mean": 1.0, "tensor": [[1.0, -0.02, 0.06], [-0.01, 1.03, 0.09], [0.05, 0.08, 0.99]]}, {"site": "Y", "mean": 3.57, "tensor": [[3.55, -0.05, 0.05], [0.02, 3.55, 0.17], [0.03, -0.11, 3.61]]}, {"site": "O1", "mean": -2.26, "tensor": [[-2.24, -0.32, -0.08], [-0.32, -2.23, -0.66], [-0.07, -0.59, -2.31]]}, {"site": "O2", "mean": -2.32, "tensor": [[-2.31, -0.37, -0.02], [-0.37, -2.35, -0.68], [-0.02, -0.76, -2.28]]}]}, "ground_state": {"method": "r²SCAN", "program": "dft", "energy_above_hull_meV_per_atom": 15, "magnetic_order": "none"}, "notes_on_the_results": {"notes": ["The remaining notes are on the crystal's structure and ground state.", "The crystal lies 15 meV per atom above another structure of this formula, one built by analogy with a form of LiDyO₂, in space group Pnma."]}, "run_times": {"this_property": ["HSE06 single point (16 atoms, 16 k-points): 8 s on 16 vCPUs (AMD EPYC).", "HSE06 DFPT permittivity and Born charges with their ground state (16 atoms, 16 k-points, further k-points of its own for the field's response): 45 s on 16 vCPUs (AMD EPYC).", "Together these used 14 vCPU-minutes."]}}